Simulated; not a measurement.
{"formula": "FePd6Cu2", "space_group": "C2/m", "property": "Bader charges", "method": {"name": "r²SCAN, with Bader's analysis of the density", "program": "our DFT code", "known_error": "In our tests on over 100 crystals, our DFT code's and VASP's mean charges of an element differed by 0.01 e in the median, and by about 0.3 e at most, in perchlorates, where our DFT code's match a calculation with all the electrons."}, "notes": ["Sites are numbered by element in the order of the structure's list, and are given only where an element's atoms differ by 0.05 e or more.", "A Bader charge is not an oxidation state: in a salt it's usually smaller, and in an alloy it also counts how the atoms share the space.", "Our own script averages the atoms' charges, and gives any maximum of the density on a bond between two like atoms of a non-metal or metalloid to those atoms.", "Electrons between the atoms, as in an electride, count as an atom's unless the density has a maximum there.", "The remaining notes are on the crystal's structure and ground state.", "r²SCAN puts the magnetic metals Cr, Fe and Co too low in energy beside many of their compounds, so one that has been made can seem unstable, most of all where that element is among its competing phases.", "r²SCAN can give a metal moments that are too large, or that the real one lacks, and can choose the wrong order."], "caution": "The crystal's structure or ground state is in some doubt; see the notes after the results.", "structure": {"cell": {"a": 8.327, "b": 3.914, "c": 7.995, "beta": 104.96}, "sites": [["Fe", "2a", 0, 0, 0], ["Pd", "4i", 0.0024, 0, 0.3205], ["Pd", "4i", 0.3338, 0, 0.4444], ["Pd", "4i", 0.338, 0, 0.1035], ["Cu", "4i", 0.3281, 0, 0.7748]], "relaxed_in": "r²SCAN", "starting_structure": "a calculated one from the Alexandria database"}, "values": {"mean_charges_e": {"Fe": 0.83, "Pd": -0.21, "Cu": 0.22}, "charges_of_unlike_sites_e": {"Pd1": -0.2, "Pd2": -0.1, "Pd3": -0.33}, "mean_basin_volumes_Å3": {"Fe": 10.6, "Pd": 15.5, "Cu": 11.3}}, "ground_state": {"method": "r²SCAN", "program": "our DFT code", "energy_above_hull_meV_per_atom": 26, "magnetic_order": "ferromagnetic"}, "notes_on_the_results": {"notes": ["The remaining notes are on the crystal's structure and ground state.", "The crystal lies 26 meV per atom above another structure of this formula, one built by analogy with a form of FeNi₂Pd₆, in space group Fmmm."]}, "run_times": {"this_property": ["Our DFT code, r²SCAN single point with Bader charges (9 atoms, 784 k-points, spin-polarised): 54 s on 16 vCPUs (AMD EPYC)."]}}